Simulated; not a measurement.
{"formula": "BiRuO4", "space_group": "Pc", "property": "lattice thermal conductivity", "of": {"temperature_K": 300}, "method": {"name": "the phonons' Boltzmann equation with three-phonon, four-phonon and isotope scattering but none by spins, and wave-like tunnelling between branches, on forces from r²SCAN", "program": "The DFT code, phono3py 4.13 and FourPhonon 1.3, with our own scripts for the force constants", "known_error": "In our test of r²SCAN near 300 K on 44 crystals that are bonded in three dimensions, it lay typically 13% above single crystals' measured values and 50% above polycrystals', and one in ten was off by a factor of 2. None of those was a metal or a magnet, or held hydrogen."}, "notes": ["The crystal is taken as perfectly ordered, and any mixing of its elements on one kind of site, as in a solid solution, would usually lower the conductivity, and greatly if their masses differ widely.", "The conductivity is a mean over directions, for the perfect lattice as it is at 0 K, whether or not that survives to this temperature.", "The force constants were fitted to the forces in 70 randomly displaced supercells, with Born charges found by perturbation theory with PBEsol+U, on the crystal as relaxed in that, with a U of 3.5 eV on Ru.", "The forces are those of the antiferromagnetic state that was calculated, at 0 K. Heat that the spins carry is left out, and so is their scattering of phonons. That scattering would lower the lattice's part, above all where the spins are disordered. In our test at 300 K, MnF₂, MnO and MnTe, and NiO and Fe₂O₃ with a U, came out at 0.7 to 1.4 times their measured conductivities, but Cr₂O₃ at 3.4 times.", "The strongest bonds set the cubic forces' share, which says little of a loosely held atom.", "The carriers' medians are weighted by the heat that each mode carries, and that of the free path needn't be the product of the other two. These medians follow whichever modes still carry the heat, so more scattering can raise them.", "The carriers' speed along a direction is only its part that way, and the figures that name no direction are of the mean.", "Branches are counted from the lowest at each wavevector.", "The phonons' mesh has 729 wavevectors, and a listed mode's share of the heat is that of all its equivalent wavevectors together. The modes nearest Γ also stand for the longer waves that the mesh misses, so their shares, and those of the lowest frequencies, depend on the mesh.", "Tunnelling between branches is in the conductivity, and is left out of the shares of the heat and of the medians.", "The heat capacity and the diffusivity too are the vibrations' alone.", "Wavevectors q are in the reciprocal axes of the conventional cell.", "The vibrations are calculated without spin–orbit coupling, which can shift them with such heavy atoms.", "The remaining notes are on the crystal's structure and ground state.", "The magnetic orders were compared without spin–orbit coupling, which is strong on Ru, and can change which is lowest.", "r²SCAN can choose the wrong magnetic order, or give one to a crystal that really has none."], "caution": "The crystal's structure or ground state is in some doubt; see the notes after the results.", "structure": {"cell": {"a": 5.62, "b": 5.041, "c": 5.48, "beta": 102.64}, "sites": [["Bi", "2a", 0, 0.2203, 0], ["Ru", "2a", 0.4459, 0.2597, 0.5354], ["O", "2a", 0.1081, 0.3727, 0.4154], ["O", "2a", 0.3057, 0.0336, 0.7803], ["O", "2a", 0.5471, 0.4771, 0.2892], ["O", "2a", 0.7439, 0.083, 0.6356]], "relaxed_in": "r²SCAN", "starting_structure": "a calculated one from the Alexandria database"}, "values": {"conductivity_W_per_m_K": 2.4, "conductivity_by_axis_W_per_m_K": {"a": 1.6, "b": 2.1, "c": 3.4}, "principal_conductivities_W_per_m_K": [1.6, 2.1, 3.5], "isotopically_pure_conductivity_W_per_m_K": 2.4, "conductivity_in_100_nm_grains_W_per_m_K": 2.0, "conductivity_by_axis_within_one_100_nm_grain_W_per_m_K": {"a": 1.3, "b": 1.7, "c": 2.8}, "frequency_below_which_heat_is_carried_in_100_nm_grains_cm-1": {"50%": 71, "90%": 290}, "percent_of_heat_by_the_lowest_three_branches_in_100_nm_grains": 51, "lattice_thermal_diffusivity_mm2_per_s": 0.92, "isochoric_heat_capacity_MJ_per_m3_K": 2.63, "heat_carriers": {"median_free_path_nm": 7.6, "median_speed_km_per_s": 2.2, "median_lifetime_ps": 4.1, "percent_of_heat_capacity_that_carries_half_the_heat": 1.2}, "heat_carriers_along_the_best_direction": {"median_speed_km_per_s": 1.8, "median_lifetime_ps": 3.8, "percent_of_heat_capacity_that_carries_half_the_heat": 0.97}, "heat_carriers_along_the_worst_direction": {"median_speed_km_per_s": 1.2, "median_lifetime_ps": 4.4, "percent_of_heat_capacity_that_carries_half_the_heat": 0.71}, "frequency_below_which_heat_is_carried_cm-1": {"50%": 49, "90%": 256}, "percent_of_heat_by_frequency_cm-1": {"0 to 50": 50, "50 to 100": 16, "100 to 150": 12, "150 to 200": 7, "200 to 250": 4, "250 to 300": 3, "300 to 350": 2, "350 to 400": 2, "over 400": 4}, "percent_of_heat_by_branch": {"1": 18, "2": 22, "3": 20, "4": 4, "5": 3, "6": 3, "7 to 36": 29}, "modes_that_carry_the_most_heat": [{"branch": 3, "at": "q = (0, 0, 1/9)", "equivalent_wavevectors": 2, "frequency_cm-1": 40, "speed_km_per_s": 5.4, "lifetime_ps": 23, "percent_of_heat": 4.5}, {"branch": 3, "at": "q = (0, 1/9, 0)", "equivalent_wavevectors": 2, "frequency_cm-1": 38, "speed_km_per_s": 4.7, "lifetime_ps": 22, "percent_of_heat": 3.6}, {"branch": 3, "at": "q = (1/9, 0, 0)", "equivalent_wavevectors": 2, "frequency_cm-1": 34, "speed_km_per_s": 4.9, "lifetime_ps": 23, "percent_of_heat": 3.5}, {"branch": 2, "at": "q = (0, 0, 1/9)", "equivalent_wavevectors": 2, "frequency_cm-1": 24, "speed_km_per_s": 3.5, "lifetime_ps": 34, "percent_of_heat": 2.7}, {"branch": 2, "at": "q = (0, 1/9, 1/9)", "equivalent_wavevectors": 4, "frequency_cm-1": 29, "speed_km_per_s": 2.8, "lifetime_ps": 23, "percent_of_heat": 2.2}, {"branch": 1, "at": "q = (1/9, 1/9, 0)", "equivalent_wavevectors": 4, "frequency_cm-1": 24, "speed_km_per_s": 2.5, "lifetime_ps": 29, "percent_of_heat": 2.1}, {"branch": 2, "at": "q = (0, 1/9, 0)", "equivalent_wavevectors": 2, "frequency_cm-1": 27, "speed_km_per_s": 3.4, "lifetime_ps": 22, "percent_of_heat": 1.9}, {"branch": 1, "at": "q = (1/9, 0, −1/9)", "equivalent_wavevectors": 2, "frequency_cm-1": 24, "speed_km_per_s": 2.6, "lifetime_ps": 39, "percent_of_heat": 1.8}], "heat_capacity_weighted_anharmonic_linewidth_percent_of_frequency": 3.2, "cubic_forces_at_classical_thermal_displacements_percent_of_harmonic": 15, "four_phonon_percent_of_heat_carrying_phonons_scattering": 7, "tunnelling_percent_of_conductivity": 16}, "ground_state": {"method": "r²SCAN", "program": "dft", "energy_above_hull_meV_per_atom": 67, "magnetic_order": "antiferromagnetic"}, "notes_on_the_results": {"notes": ["The direction of the lowest principal value lies 3° from a.", "The conductivity would be 7% higher without four-phonon scattering, and 2% lower in the relaxation-time approximation.", "Our own correction for the longest sound waves, which phono3py's mesh samples poorly, gives 12% of the conductivity.", "The grains' walls are taken to scatter every phonon. The conductivity in grains includes 0.39 W/(m K) of tunnelling, which was calculated again with the walls' scattering added to the modes' widths. The values by axis within one grain include tunnelling.", "Tunnelling isn't calculated again for the mean values without four-phonon scattering and with one isotope of each element, but is held at 0.39 W/(m K).", "By the fitted force constants, the lowest optical mode at Γ is 65 cm⁻¹, moving the atoms mostly along a, with 93% of its kinetic energy on Bi; and the lowest mode of the waves that double the cell, at q = (1/2, 0, 0), is 23 cm⁻¹, with 69% of its kinetic energy on Bi, 19% on Ru and 12% on O. Under 40 cm⁻¹ the fit can be off by tens of cm⁻¹, and can hide a weak instability. A mode can be low because its atoms are heavy, so these shares needn't show which atom is held most loosely.", "A separate calculation of its harmonic spectrum, by frozen waves, found no imaginary mode at its own wavevectors.", "The remaining notes are on the crystal's structure and ground state.", "The crystal's relaxation began in space group P2_1/c with 12 atoms in the primitive cell, and didn't keep that symmetry.", "The crystal lies 67 meV per atom above another structure of this formula, one from Alexandria in space group P2_1/c.", "The pattern of the opposed spins is in doubt, since the order that was lowest in rougher runs seems to lack a change of structure by which the ground state gained.", "Without a U, the gap in r²SCAN of a compound with moments on an open d shell can be several times too narrow."]}, "run_times": {"this_property": ["Drawing of randomly displaced supercells: 3 s on 4 vCPUs (AMD EPYC).", "r²SCAN single point, 74 runs (spin-polarised): from 18 s (72 atoms, 6 k-points) to 99 s (120 atoms, 12 k-points) on 16 vCPUs, summing to 60 min.", "PBEsol+U single point (24 atoms, 30 k-points, spin-polarised): 16 s on 4 vCPUs (Intel Xeon).", "PBEsol+U single point, 2 runs (24 atoms, spin-polarised): 18 s (144 k-points) and 28 s (192 k-points) on 16 vCPUs (AMD EPYC).", "PBEsol+U relaxation (24 atoms, 75 k-points, spin-polarised, 8 steps): 30 s on 16 vCPUs (AMD EPYC).", "PBEsol+U single point with band energies, 3 runs (24 atoms, 144 k-points, spin-polarised): from 27 s (bands at 27 k-points) to 54 s (bands at 152 k-points) on 16 vCPUs (AMD EPYC), summing to 1.8 min.", "PBEsol+U DFPT permittivity and Born charges with their ground state (24 atoms, 144 k-points, further k-points of its own for the field's response, spin-polarised): 3.2 min on 16 vCPUs (AMD EPYC).", "phono3py and FourPhonon, phonon Boltzmann transport with three-phonon scattering and randomly sampled four-phonon processes, after a fit of force constants to given forces (12 atoms, 729 three-phonon q-points): 10 min on 16 vCPUs (AMD EPYC).", "Together these used 20 vCPU-hours."]}}